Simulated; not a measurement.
{"formula": "Sr4Ru4O11", "space_group": "Pm", "property": "band gap", "method": {"name": "HSE06, without phonons or spin–orbit coupling", "program": "dft", "known_error": "In our tests HSE06 left no gap in two magnets that are measured to have one of about 1 eV or more."}, "notes": ["The calculation keeps the crystal's symmetry, so it could miss a gap that needs orbitals or charges to order, or atoms to pair.", "Spin–orbit coupling, which is left out, can open a gap in a partly filled 4d or 5d shell.", "The remaining notes are on the crystal's structure and ground state.", "Without a U, r²SCAN can turn an insulating oxide or halide with moments into a metal.", "r²SCAN can give a metal moments that are too large, or that the real one lacks, and can choose the wrong order."], "caution": "The crystal's structure or ground state is in some doubt; see the notes after the results.", "values": {"band_gap_eV": 0.0}, "structure": {"cell": {"a": 5.55, "b": 7.868, "c": 5.564, "beta": 90.17}, "sites": [["Sr", "1a", 0, 0, 0], ["Sr", "1a", 0.5003, 0, 0.4877], ["Sr", "1b", 0.0438, 0.5, 0.9835], ["Sr", "1b", 0.5416, 0.5, 0.4821], ["Ru", "2c", 0.0206, 0.2531, 0.4913], ["Ru", "2c", 0.5211, 0.2559, 0.9883], ["O", "1a", 0.0295, 0, 0.5505], ["O", "1a", 0.5175, 0, 0.9432], ["O", "1b", 0.0088, 0.5, 0.4276], ["O", "2c", 0.2438, 0.2343, 0.2113], ["O", "2c", 0.3006, 0.2892, 0.7154], ["O", "2c", 0.7401, 0.2287, 0.2684], ["O", "2c", 0.7939, 0.2843, 0.7699]], "relaxed_in": "r²SCAN", "starting_structure": "a calculated one from the Open Quantum Materials Database"}, "ground_state": {"method": "r²SCAN", "program": "dft", "energy_above_hull_meV_per_atom": 103, "band_gap_eV": 0.0, "magnetic_order": "ferromagnetic"}, "notes_on_the_results": {"notes": ["Neither spin has a gap at the Fermi level in HSE06.", "The remaining notes are on the crystal's structure and ground state.", "Another structure of this formula, one built by analogy with a form of Sr₄Fe₄O₁₁, in space group Cmmm, lies 14 meV per atom below the crystal.", "The ground state leaves out spin–orbit coupling, which is strong on Ru, and can change or remove the moments, and with them the order and any gap."]}, "run_times": {"this_property": ["HSE06 single point with band energies, 2 runs (19 atoms, 64 k-points, bands at 8 k-points, spin-polarised): 18 to 31 min each on 16 vCPUs.", "PBEsol+U single point, 5 runs (19 atoms, 12 k-points, spin-polarised): 12 to 25 s each on 4 vCPUs (Intel Xeon), summing to 86 s.", "PBEsol+U search for the lowest filling of the orbitals (19 atoms, 12 k-points, spin-polarised, light settings): 8.5 min on 4 vCPUs (Intel Xeon Platinum 8375C).", "Together these used 14 vCPU-hours."]}}